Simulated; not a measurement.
{"formula": "CuSiF6·4H2O", "space_group": "P2_1/c", "property": "magnetic ground state among collinear orders", "method": {"name": "r²SCAN+rVV10", "program": "dft", "known_error": "On insulators without a U in our tests, it told rightly whether a magnet has a net moment or is an antiferromagnet in 124 of 135, missed measured ordered moments by 0.4 μB on average, and gave an order to 9 of 22 that really have none. Its competing phases and elements may have used any of our builds. Put on one zero, their energies agreed within 0.13 meV per atom in nine of ten, but about one magnetic run in fifty ended in another state."}, "notes": ["The moments are spins alone, and a site's is that within a sphere whose radius is about 0.4 of its atom's shortest bond.", "This is the lowest state found from nine collinear starts.", "Without a U, the gap in r²SCAN+rVV10 of a compound with moments on an open d shell can be several times too narrow."], "caution": "Some of these results are doubtful; see the notes after them.", "values": {"magnetic_order": "ferromagnetic", "kind_of_order_is_decided_in_this_method": false, "net_moment_μB_per_formula_unit": 1.0, "magnetisation_T": 0.069, "site_moments_μB": {"Cu": 0.75}}, "structure": {"cell": {"a": 5.157, "b": 9.436, "c": 7.16, "beta": 105.68}, "sites": [["Cu", "2a", 0, 0, 0], ["H", "4e", 0.219, 0.1432, 0.7854], ["H", "4e", 0.2168, 0.2329, 0.9666], ["H", "4e", 0.2433, 0.7227, 0.4554], ["H", "4e", 0.2457, 0.6224, 0.2827], ["Si", "2d", 0.5, 0, 0.5], ["O", "4e", 0.1104, 0.1644, 0.8749], ["O", "4e", 0.2577, 0.6233, 0.4213], ["F", "4e", 0.2462, 0.6028, 0.0374], ["F", "4e", 0.2971, 0.0614, 0.2929], ["F", "4e", 0.4025, 0.1369, 0.6223]], "relaxed_in": "r²SCAN+rVV10", "starting_structure": "a measured one, of the deuterated compound, from the Crystallography Open Database"}, "ground_state": {"method": "r²SCAN+rVV10", "program": "dft", "energy_above_hull_meV_per_atom": 0}, "notes_on_the_results": {"notes": ["The lowest orders that were compared lie within 1 meV per magnetic atom of each other, so in this method the crystal would order only below about 10 K, if at all, unless other pairs of spins couple more strongly.", "Its volume ends 5% smaller than in the measured structure from which it began. The calculation leaves out thermal and zero-point expansion.", "The magnetic order is undecided, since the lowest states are too close to rank with confidence. One of them has opposed spins and no net moment, and the values are for another."]}}